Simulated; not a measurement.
{"formula": "BiAuSeS", "space_group": "R3m", "property": "Mössbauer parameters", "of": {"nucleus": "197Au"}, "method": {"name": "r²SCAN+rVV10", "program": "dft", "known_error": "Those of linear gold(I) were 11 to 38% too small, and those of square-planar gold(III) up to 1.9 mm/s off, most of all where the measured one is near zero."}, "notes": ["Spin–orbit coupling is left out, which can move the gradients at and beside Bi and Au. In our tests it moved some heavy elements' by next to nothing, and Bi's in Bi₂Se₃ by over half.", "The remaining notes are on the crystal's structure and ground state.", "Without spin–orbit coupling, the gap in r²SCAN+rVV10 of a compound of Pb, Bi or Po can be far wider than the real one, as it is in PbTe and Bi₂Te₃.", "With spin–orbit coupling a gap in r²SCAN+rVV10 is usually too narrow, so it needn't be nearer the real one than the gap without."], "structure": {"cell": {"a": 4.242, "c": 22.924}, "sites": [["Bi", "3a", 0, 0, 0], ["Au", "3a", 0, 0, 0.4933], ["Se", "3a", 0, 0, 0.5974], ["S", "3a", 0, 0, 0.3946]], "relaxed_in": "r²SCAN+rVV10", "starting_structure": "a calculated one from the Alexandria database"}, "values": {"sites": {"Au": {"isomer_shift_mm_per_s": null, "quadrupole_splitting_mm_per_s": -4.71, "Vzz_1e21_V_per_m2": -44.4, "asymmetry": 0, "Vzz_axis": "along c (along its bonds to S and Se)"}}}, "ground_state": {"method": "r²SCAN+rVV10", "program": "dft", "energy_above_hull_meV_per_atom": 126, "magnetic_order": "none"}, "notes_on_the_results": {"notes": ["The parameters are for atoms at rest. Velocities are for the γ ray of 77.3 keV. The splitting has the sign of eQVzz, for the ground level's tabulated quadrupole moment Q of +547 mb (Stone, IAEA, INDC(NDS)-0833, 2021).", "At Au the isomer shift comes out as +1.82 mm/s.", "By Löwdin's projections in the DFT code, Au's d orbitals hold 9.70 electrons, and dxy + dx²−y² − (dxz + dyz)/2 − dz² is +0.25, with z along the axis of Vzz. These counts move charge from anions to cations, so they compare only between sites with like neighbours, and to about 0.03 electron. A positive imbalance makes Vzz more positive, but uneven p orbitals, which aren't counted, often outweigh it.", "The isomer shift is against a source in Pt, from the density at the nucleus by a straight line that is fitted to the measured shifts of 12 sites. It misses those by nearly a fifth of their range, so the shift isn't given as a value."]}, "run_times": {"this_property": ["r²SCAN+rVV10 single point with electric field gradients (4 atoms, 392 k-points): 10 s on 4 vCPUs (Intel Xeon).", "r²SCAN+rVV10 single point (4 atoms, 392 k-points): 15 s on 4 vCPUs (AMD EPYC).", "Together these used 1.7 vCPU-minutes."]}}